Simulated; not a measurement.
{"formula": "La3S4", "space_group": "I-43d", "property": "the elastic constants, and the bulk, shear and Young's moduli", "method": {"name": "small strains, starting from the crystal as relaxed in LDA", "program": "our DFT code", "run_in": "LDA", "as_run": ["Our DFT code strained the relaxed crystal, in LDA."], "in_general": "The cell is strained slightly along each independent direction, its atoms are relaxed, and the elastic constants are read from the stresses, in the ground state's own method and magnetic order. The moduli are Hill's means for a dense polycrystal at 0 K. They say how a perfect crystal gives at first, and nothing of when it yields or breaks. Our DFT code, VASP or ABINIT gives the forces and stresses, and our own scripts fit the constants to them. Outside our DFT code they also relax the atoms, and they correct VASP's stress for its cutoff."}, "notes": ["Our DFT code strained the relaxed crystal, in LDA."], "structure": {"cell": {"a": 8.548}, "sites": [["La", "12a", 0.375, 0, 0.25], ["S", "16c", 0.0771, 0.0771, 0.0771]], "relaxed_in": "LDA", "starting_structure": "a measured one from the Crystallography Open Database"}, "values": {"bulk_modulus_in_GPa": 92, "shear_modulus_in_GPa": 42, "Young's_modulus_in_GPa": 108}, "notes_on_the_results": {"notes": ["Elastic constants in GPa (atoms relaxed under strains of about 2%): C₁₁ = 151, C₁₂ = 62.4, C₄₄ = 39.7.", "A polycrystal, by Hill's mean: bulk modulus 92.1 GPa, shear modulus 41.6 GPa, Young's modulus 108 GPa, Poisson's ratio 0.30."]}, "run_times": {"this_calculation": ["Our DFT code, LDA relaxation in a fixed cell for the elastic constants, 2 runs (14 atoms, 9×9×9 k-mesh): 49 s (5 steps) and 60 s (6 steps) on 16 vCPUs (AMD EPYC)."]}}